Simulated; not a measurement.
{"formula": "LaZrCu2", "space_group": "P4/mmm", "property": "optical response and colour of a metal", "method": {"name": "r²SCAN", "program": "dft", "known_error": "In our tests on 21 metals, its reflectance near 633 nm missed the measured one by 4 percentage points in the median, but by 19 to 28 in copper, TiN and AuAl₂, and in an earlier test by 38 in VN."}, "notes": ["The spectrum is that of independent particles, without local fields or spin–orbit coupling. The free electrons' damping isn't calculated, but taken as 0.1 eV. The transitions between bands are smeared by 0.1 eV, and their lifetimes, which would smooth peaks and dips, are left out.", "A reflectance is a flat surface's at normal incidence, and the colour is that of its mirror reflection in daylight. They and ε are means over polarisations. The film is free-standing and has that mean ε, and the sunlight is AM1.5G. The sphere is far smaller than the wavelength, and a value for a range is a mean over photon energy. The dip is the lowest clear local minimum from 390 to 750 nm, and its place is only rough.", "r²SCAN puts the filled d bands of Cu too high, so any transitions from them begin too low, in a true metal by some tenths of an eV. These are the figures of the magnetic order that is given, and can change much with that order. The plasma energy and colour can be far off if the moments are false. r²SCAN misplaces the f levels of La, so the transitions from or to them are unreliable.", "The lowest plasmon is taken as the first energy at which ε₁ rises through zero with an ε₂ under 2, or under 5 if that zero is sharp. The strongest peak of energy loss can lie far higher. Over 8 eV ε₁ often grazes zero, so the plasmon can be many eV wide, and another zero could have counted. Its energy hasn't been tested against measurement."], "caution": "The crystal's structure or ground state is in some doubt; see the notes after the results.", "values": {"unscreened_plasma_energy_of_free_electrons_eV": 4.9, "least_unscreened_plasma_energy_over_polarisations_eV": 4.48, "polarisation_of_plasmon_and_onset": "across c", "lowest_plasmon_eV": 12.53, "interband_onset_eV": null, "reflectance_percent": {"450 nm": 42, "550 nm": 50, "633 nm": 53, "650 nm": 53}, "permittivity_at_633_nm": {"ε1": -2.3, "ε2": 15}, "dip_in_reflectance": {"wavelength_nm": 440, "reflectance_percent": 42}, "interband_ε2": {"0.5 eV": 44, "0.75 eV": 40, "1 eV": 27, "1.25 eV": 20, "1.5 eV": 17, "2 eV": 15, "3 eV": 13, "5 eV": 7.6}, "plasmonic_quality_−ε1/ε2_at_633_nm": 0.15, "colour_CIELAB": {"L*": 76, "a*": 0, "b*": 7, "C*": 7}, "sunlight_absorbed_by_an_opaque_piece_percent": 41, "daylight_through_a_10_nm_film_percent": 32, "width_of_hyperbolic_range_eV": 0.0, "absorption_of_a_small_sphere_in_water_um2_per_um3": {"400 to 700 nm": 19, "700 to 1350 nm": 6.8}, "mean_interband_ε2_from_800_to_2500_nm": 29}, "structure": {"cell": {"a": 3.383, "c": 7.133}, "sites": [["La", "1a", 0, 0, 0], ["Zr", "1b", 0, 0, 0.5], ["Cu", "2h", 0.5, 0.5, 0.3066]], "relaxed_in": "r²SCAN", "starting_structure": "a calculated one from the Alexandria database"}, "ground_state": {"method": "r²SCAN", "program": "dft", "energy_above_hull_meV_per_atom": 73, "magnetic_order": "ferromagnetic"}, "notes_on_the_results": {"notes": ["The free electrons' plasma energy is 4.90 eV (5.1 across c and 4.5 along c). The plasmon is given for light polarised across c, where the crystal conducts best. That polarisation's ε₁ first rises through zero at 2.59 eV, but with an ε₂ of 12 that is too damped to count as a plasmon. The lowest zero that is sharp, or has little loss, is the plasmon at 12.53 eV.", "For light polarised across c, the ε₂ of the transitions between bands is already over 1 at 0.3 eV, the lowest energy that is looked at, so no onset is given. A clear window, in which it stays under 1 just above the plasmon, is looked for only where the plasmon lies under 5 eV.", "At 633 nm, depending on the polarisation, it reflects 54% across c and 51% along c, a contrast of 3 points.", "The absorption of a small sphere of it in water has no strong, clear peak between 0.5 and 5 eV, but rises to 65 μm² per μm³ by 5 eV. The sphere's plasmon needs ε₁ near −3.5 and a small ε₂.", "From 2.98 eV to 3.97 eV, ε₁ is negative for one polarisation and positive for another, and that is the widest of several such stretches. But to count as hyperbolic it has to be larger in size than ε₂ in both, and no such range is 0.05 eV wide. Within that stretch it comes nearest at 3.40 eV, where ε is −1.7 + 11i across c and 1.3 + 10i along c.", "The remaining notes are on the crystal's structure and ground state.", "DFT often gives a metal weak moments that the real one lacks, so this one's may not be real."]}, "run_times": {"this_property": ["r²SCAN single point with independent-particle optics (4 atoms, 2,700 k-points, 1,350-point k-mesh for the optics, 74 bands, k·p interpolation between the k-points, spin-polarised): 98 s on 4 vCPUs (AMD EPYC)."]}}